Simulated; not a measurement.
{"formula": "V2S3", "space_group": "P-1", "property": "surface energy and work function", "of": {"face": "(3 3 2)", "termination": "V2S3, with V2S3 at 1.68 Å beneath it as cut"}, "method": {"name": "r²SCAN on a slab", "program": "dft"}, "notes": ["The cut breaks 15.6 V–S (2.33 to 2.44 Å) bonds per nm², for the two new faces together.", "The slab is bare and stoichiometric. A learned potential (PET-OMat) chose its cut and starting positions, from which r²SCAN relaxed it, with its middle held.", "The remaining notes are on the crystal's structure and ground state.", "Without a U, r²SCAN can turn an insulating sulfide or selenide with moments into a metal, as r²SCAN did GaV₄S₈ in our tests, though most such metals had no gap in HSE06 either.", "r²SCAN can give a metal moments that are too large, or that the real one lacks, and can choose the wrong order.", "r²SCAN's large moments on V made several metals' volumes over 5% too large in our tests."], "caution": "Some of these results are doubtful; see the notes after them.", "values": {"surface_energy_J_per_m2": null, "work_function_eV": null}, "structure": {"cell": {"a": 5.798, "b": 5.912, "c": 6.598, "alpha": 64.79, "beta": 64.59, "gamma": 61.47}, "sites": [["V", "1a", 0, 0, 0], ["V", "1h", 0.5, 0.5, 0.5], ["V", "2i", 0.1763, 0.1893, 0.4833], ["S", "2i", 0.0875, 0.4107, 0.7523], ["S", "2i", 0.2372, 0.9107, 0.2653], ["S", "2i", 0.4064, 0.7589, 0.7469]], "relaxed_in": "r²SCAN", "starting_structure": "a calculated one from the Alexandria database", "slab": {"atoms": 140, "thickness_A": 11.7, "surface_cell": {"a": 11.97, "b": 17.17, "gamma": 90.4}}}, "ground_state": {"method": "r²SCAN", "program": "dft", "energy_above_hull_meV_per_atom": 19, "magnetic_order": "antiferromagnetic"}, "notes_on_the_results": {"notes": ["The slab, or the cell that it's set against, may not have kept the crystal's state of spins and orbitals. So its figures are unreliable, and none is given as a value.", "The remaining notes are on the crystal's structure and ground state.", "The crystal's relaxation began in space group P1 with 10 atoms in the primitive cell, and ended within 0.03 Å of the higher symmetry of space group P-1."], "on_the_method": {"known_error": "None applies, since it gives no value."}}, "run_times": {"this_property": ["The learned potential PET-OMat, first guess at the structure, which DFT may not use (20 atoms): 15 s on 4 vCPUs (AMD EPYC).", "The learned potential PET-OMat, screening and relaxations of candidate slabs, 7 runs: from 7 s (at most 96 atoms) to 9.0 min (at most 96 atoms, 14 faces) on 16 vCPUs, summing to 19 min.", "r²SCAN relaxation in a fixed cell (80 atoms, 21 k-points, spin-polarised, cell with vacuum, 10 steps): 20 min on 16 vCPUs (Intel Xeon).", "r²SCAN relaxation in a fixed cell (140 atoms, 12 k-points, spin-polarised, cell with vacuum, 6 steps): 15 min on 32 vCPUs (Intel Xeon).", "r²SCAN single point, 3 runs (spin-polarised): from 3.1 min (20 atoms, 800 k-points) to 9.2 min (80 atoms, 40 k-points, cell with vacuum) on 16 vCPUs (Intel Xeon), summing to 17 min.", "r²SCAN single point (140 atoms, 20 k-points, spin-polarised, cell with vacuum): 13 min on 32 vCPUs (Intel Xeon).", "r²SCAN single point with band energies (80 atoms, 40 k-points, bands at 22 k-points, spin-polarised, cell with vacuum): 15 min on 16 vCPUs (Intel Xeon).", "r²SCAN relaxation in a fixed cell, unfinished (140 atoms, 12 k-points, spin-polarised, cell with vacuum): 9.4 h on 32 vCPUs (Intel Xeon).", "Together these used 335 vCPU-hours.", "These runs were for 3 cuts of its faces together."]}}